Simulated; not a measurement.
{"material": "amorphous Al₀.₇Sc₀.₃O₁.₂₉N₀.₁₄ on Ga₂AsP", "family": "amorphous insulators on silicon, germanium and other cubic channels", "design": {"channel": "Ga2AsP", "host": "Al", "guest": "Sc", "share": 0.3, "nitrogen": 0.1}, "what": "band alignment of amorphous Al₀.₇Sc₀.₃O₁.₂₉N₀.₁₄ and Ga₂AsP(001), as the mean of 10 stacks", "method": "A stack is periodic, with two abrupt interfaces on Ga₂AsP(001), and has no native oxide, interlayer or hydrogen. No fixed charge is added. Both of the channel's faces end in Ga. The insulator has just enough extra anions to take the electrons of the faces' cut bonds. The channel is an unstrained, ordered cell of eight atoms, and not a random alloy. The insulator was melted and quenched between the faces by the learned potential PET-MAD, with every mass set to 25 u, under restraints that keep the channel whole, its back bonds free of anions, the anions apart and the film unpolarised. Then r²SCAN relaxed it for up to about eight steps at one k-point, with the channel's inner planes held, and lined up the two sides by the potentials at their atoms. The insulator's edges are medians over 6 cells of the glass alone, which PET-MAD quenched and r²SCAN relaxed. They are from PBE0 with 1/ε∞ of exact exchange, in one snapshot of PET-MAD's zero-point and 300 K vibrations. The channel's edges are HSE06's at r²SCAN's lattice, with the valence edge raised as spin–orbit coupling raises r²SCAN's. The code is our DFT code, but for the channel's lattice and spin–orbit shift and the glass's ε∞, which are VASP's. VASP is version 6.6.1, in our patched build r9 for the channel, and our patched build r10 for the permittivity. Stacks and cells of the glass are tested by their structures, with limits of our own, and those that fail are left out of the means. A stack fails if no chain of bonds leads through its insulator, if it holds a molecule of N₂, or if it partly crystallised. A cell of the glass fails for either of the last two reasons, and also counts as partly crystallised if neighbouring cations' bond-order vectors q₆ overlap by over 0.5 on average. One with a bond between two anions is also run in r²SCAN on 2×2×2 k-points, and fails unless it has a gap of at least 0.5 eV there. Any that fail several tests are counted under only one. The method's own check against measurements was made without these tests. PET-MAD gives forces in two ways, as the gradient of its energy and by a quicker direct prediction, which needn't agree with it. The glass alone was quenched with the gradient. The stacks, and the glasses in the method's own check against measurements, were quenched with the direct forces. On average, the middles of the stacks' films are 89% as dense as the glass. The optical permittivity is from r²SCAN in VASP.", "check_against_measurements": {"summary": "This method failed its check, against internal photoemission from one group on 12 channels and photoemission from seven groups on silicon. Between channels, a change in the insulator's conduction edge over the channel's valence edge was 0.68 eV off (root mean square), where 0.5 was allowed and predicting no change gives 0.70. A change of insulator was 0.69 eV off for electrons, against 0.64, and 0.87 for holes, against 0.92. Without silica, both were about twice as far off as predicting no change. Against internal photoemission, the conduction edges of insulators other than silica lay 0.5 eV too low on silicon, on average, and 0.5 eV too high on germanium. Barriers for holes were 0.7 eV too high on average, and Al₂O₃'s and HfO₂'s on silicon 0.9 to 2.3 eV too high. Nine of the alloy channels weren't compared, SiGe among them. The channel's gap, which the barrier for electrons subtracts, is unchecked, as are the density, the permittivity and the bonds.", "properties": {}}, "caveats": ["The potential feels no long-range field, and it sets where the ions near the interface end up, and so the interface's dipole. Melting eight pairs again in r²SCAN moved their mean barriers by up to 0.7 eV, and the standard errors leave that out.", "A stack has a gap if r²SCAN gives it over 0.3 eV at its one k-point. The others are averaged in, and the mean is unsound if they are the majority.", "By our own rule, a cell is partly crystallised if its cations' strongest Bragg peak is over half a perfect crystal's. Glassy ones have 0.15 to 0.4 of it, and some lie between.", "The hybrid's gaps of these glasses can miss those of real films by about 2 eV either way. Silica's is 9.9 eV against a measured 8.9 (Afanas'ev and Stesmans, 2000)."], "percent_of_stacks_with_a_gap": 100.0, "channel_gap_ev": 1.815, "values": {"electron_barrier_ev": 1.735, "hole_barrier_ev": 2.404, "insulator_gap_ev": 5.954, "density_g_cm3": 3.286, "optical_permittivity": 3.414}, "standard_errors_of_sampling": {"electron_barrier_ev": 0.128, "hole_barrier_ev": 0.12, "insulator_gap_ev": 0.083, "density_g_cm3": 0.031, "optical_permittivity": 0.022}, "standard_deviation_between_stacks_ev": 0.318, "with_the_glass_edges_from": {"r2scan": {"electron_barrier_ev": 1.086, "hole_barrier_ev": 1.123}, "hse06": {"electron_barrier_ev": 1.425, "hole_barrier_ev": 1.819}, "dielectric_dependent_pbe0_at_rest": {"electron_barrier_ev": 1.9, "hole_barrier_ev": 2.488}}, "tests_of_the_structures": {"stacks": {"calculated": 10, "passed": 10}, "cells_of_the_glass": {"calculated": 6, "passed": 6}}, "definitions": "The barrier for holes is the channel's valence edge less the insulator's, and that for electrons is the insulator's conduction edge less the channel's. By our own rule, the glass's valence edge passes over one filled level for every 20 anions, which in oxides usually puts it 0.2 to 0.7 eV under the highest, and with nitrogen can put it further. Its conduction edge passes over up to as many empty levels that are spread over fewer than ten atoms.", "run_times": ["r²SCAN and HSE06 on the channel's crystal in our DFT code (8 atoms): 49 s on 16 vCPUs (AMD EPYC).", "melt and quench of the insulator on the channel with PET-MAD, 10 runs (245 atoms): 1,205 to 2,861 s each on 16 vCPUs (AMD EPYC).", "r²SCAN relaxation of the stack in our DFT code, 10 runs (245 atoms): 169 to 344 s each on 16 vCPUs (AMD EPYC, Intel Xeon).", "melt, quench and vibrations of the glass with PET-MAD, on its energy's gradient, 6 runs (119 atoms): 4,510 to 4,880 s each on 4 vCPUs (Intel Xeon).", "r²SCAN relaxation of the glass in our DFT code, 6 runs (119 atoms): 80 to 255 s each on 16 vCPUs (AMD EPYC).", "levels of the glass in our DFT code, once with HSE06 and twice with dielectric-dependent PBE0, 6 runs (119 atoms): 183 to 265 s each on 16 vCPUs (AMD EPYC)."]}